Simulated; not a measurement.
{"formula": "Ca3ZrSi2O9", "space_group": "P2_1/c", "property": "band gap", "method": {"name": "HSE06, without phonons or spin–orbit coupling, but for the values that name the coupling", "program": "dft"}, "notes": ["HSE06's band edges were sought on its k-mesh, at points where the ground state's bands lie at or near their edges, and where its own levels pointed to a narrower gap. So a place that symmetry doesn't fix is usually taken from those bands, and is only rough.", "Coordinates of k are in the reciprocal axes of the conventional cell."], "values": {"band_gap_eV": 6.33, "gap_type": "indirect", "valence_top_at": "near k = (0.5, 0.26, 0)", "conduction_bottom_at": "Γ", "least_direct_gap_eV": 6.46, "least_direct_gap_at": "near k = (0.5, 0.33, 0)", "band_gap_with_spin_orbit_eV": 6.33}, "structure": {"cell": {"a": 7.374, "b": 10.181, "c": 10.425, "beta": 91.09}, "sites": [["Ca", "4e", 0.1183, 0.1721, 0.0883], ["Ca", "4e", 0.3646, 0.0788, 0.3871], ["Ca", "4e", 0.3732, 0.6955, 0.4003], ["Zr", "4e", 0.1228, 0.5643, 0.1149], ["Si", "4e", 0.1674, 0.6234, 0.6833], ["Si", "4e", 0.4017, 0.1352, 0.809], ["O", "4e", 0.0856, 0.0047, 0.2532], ["O", "4e", 0.095, 0.111, 0.511], ["O", "4e", 0.1063, 0.7363, 0.2436], ["O", "4e", 0.1418, 0.6191, 0.5308], ["O", "4e", 0.3061, 0.5002, 0.2631], ["O", "4e", 0.3425, 0.6083, 0.0154], ["O", "4e", 0.3557, 0.235, 0.2246], ["O", "4e", 0.3792, 0.1679, 0.9585], ["O", "4e", 0.3834, 0.6063, 0.7265]], "relaxed_in": "r²SCAN", "starting_structure": "a measured one from the Crystallography Open Database"}, "ground_state": {"method": "r²SCAN", "program": "dft", "energy_above_hull_meV_per_atom": 0, "band_gap_eV": 5.22, "magnetic_order": "none"}, "notes_on_the_results": {"notes": ["Spin–orbit coupling doesn't change the gap in r²SCAN on this structure, and so is taken not to change HSE06's."], "on_the_method": {"known_error": "In our tests on 19 crystals other than halides to which it gave over 6 eV, HSE06 missed the measured gap, mostly an edge of absorption, by 0.65 eV on average, and was usually too narrow."}}, "run_times": {"this_property": ["HSE06 single point with band energies (60 atoms, 12 k-points, bands at 9 k-points): 84 s on 32 vCPUs (AMD EPYC).", "r²SCAN+SOC single point with band energies (60 atoms, 12 k-points, with a search for the band edges over many further k-points): 1.8 min on 16 vCPUs (AMD EPYC).", "Together these used 74 vCPU-minutes.", "Of these, the runs added for a study of the band edges with spin–orbit coupling (methods run: r²SCAN+SOC) used 29 vCPU-minutes.", "A calculation may also rest on runs that weren't added for it."]}}